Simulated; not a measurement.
{"material": "amorphous SiO₂/largely crystalline HfO₂ with an oxide layer of 50% Dy and 50% Gd", "family": "dipole layers between amorphous silica and largely crystalline hafnia", "design": {"dopant": "Dy", "codopant": "Gd", "share": 50}, "added_cations_1e14_per_cm2": {"Dy": 3.63, "Gd": 3.63}, "method": "Learned potentials made this structure. NEP89 quenched the two films, and PET-MAD relaxed them, and then, with every mass set to 25 u, melted the middle of the stack at 5000 K, held it at 3200 K for 4.5 ps, cooled it to 1400 K in 9 ps and then to 100 K, and relaxed it. r²SCAN in VASP at 420 eV (PAW, Γ point, dipole correction) then relaxed it for up to 12 steps, towards 0.12 eV/Å. Atoms tagged 0 stayed where the potentials put them, and those tagged 2 moved as one body. A threshold shift is the vacuum step of a blank, which is the same stack with a layer of HfO₂, less this stack's. The learned potential is poor for open 4f shells, so it melted Y in place of Dy, and only the DFT relaxation tells the two apart. There Dy is trivalent, with its 4f electrons held in the core, so their levels are left out of the gap. The learned potential is poor for open 4f shells, so it melted Y in place of Gd, and only the DFT relaxation tells the two apart. There Gd is trivalent, with its 4f electrons held in the core, so their levels are left out of the gap. Our DFT code has no PAW file of Eu, Gd or Yb with 4f in the core, so VASP calculated these cells. The undoped ones are our DFT code's.", "check_against_measurements": "This method missed its check: for six elements, differences between mean shifts were 0.32 V off, where 0.25 was allowed and predicting no change gives 0.44. That supports a large change's direction, and not its size. The other quantities are unchecked. Measured with Dy alone, in other stacks: about −0.25 V from a 1 nm cap, of which an unknown share reached the interface (Van Elshocht et al., Journal of Vacuum Science and Technology B 27, 209, 2009). Measured with Gd alone, in other stacks: about −0.35 V from a cap of unknown dose, though +0.11 V without the gate's silicon overlayer (Caraveo-Frescas et al., Applied Physics Letters, 2012).", "limits": "There is no silicon channel, gate metal or fixed charge, and the layer was put at the interface by hand. The potentials have no explicit long-range electrostatics. PET-MAD's energies favour large dipoles more than r²SCAN's do, so it probably exaggerates differences between layers. The slab's free faces can set its gap. The melt's height is fixed by an assumed volume for each oxide, which the added thickness mostly repeats.", "note": "This is one small glass. Its step scatters from glass to glass by 0.6 to 1.2 V, depending on the layer, so only the mean of many is a prediction. A state's shares are of its weight inside VASP's PAW spheres, and another division would give other shares.", "caution": "Some of these results are doubtful; see the notes after them.", "zero_of_the_shifts": "The blank only adds HfO₂ to HfO₂, which should shift nothing, yet its vacuum step lies 0.26 ± 0.05 V from that of the stack with no layer, for an unknown cause. So the zero of these shifts is unsure by about that much, and those from the blank were mostly more negative than the measured ones.", "threshold_shift_of_all_cells_V": {"mean": -0.397, "standard_error": 0.07, "cells": 128, "mean_from_the_stack_with_no_layer": -0.133}, "r2SCAN": {"vacuum_step_hafnia_less_silica_eV": -2.599, "slab_gap_eV": 3.057, "highest_filled_state_shares": {"Si": 0.01, "O": 0.94, "Hf": 0.0, "Dy": 0.03, "Gd": 0.02}, "lowest_empty_state_shares": {"Si": 0.0, "O": 0.15, "Hf": 0.85, "Dy": 0.0, "Gd": 0.0}, "threshold_shift_V": 0.516, "largest_force_left_eV_per_angstrom": 0.063, "dopants": {"Dy": {"effective_coordination_number": 4.17, "oxygen_bond_angstrom": 2.192, "share_of_its_oxygens_on_Si": 0.8, "share_of_its_oxygens_on_Hf": 0.33}, "Gd": {"effective_coordination_number": 5.17, "oxygen_bond_angstrom": 2.243, "share_of_its_oxygens_on_Si": 0.58, "share_of_its_oxygens_on_Hf": 0.37}}, "Si_O_Si_bridges": 37, "oxygens_on_one_Si": 22, "O_O_bonds": 0}, "structure_from_the_learned_potentials": {"cell_angstrom": [10.5, 10.5, 29.0], "elements": "Si Si Si O O Si O Si O O O O O Si O Si O Si O O O Si O O Si O O O O O Si Si Si O Si Si O Si O O O O Si O Si O O O O O Si Si O O O Si Si O O O Si O O Si O O O O O O O O Hf O O O Hf O O O O O O O O O O O Hf Hf O O O O Hf O Hf Hf Hf Hf Hf O O O O Hf O Hf O Hf Hf O O O O Hf O O Hf O Hf Hf Hf O O Hf Hf O Hf Hf O O O O Hf O O O O O O O O O Dy O O Dy Gd Dy O O O O O O Gd Dy O Gd O O O Gd", "tags": "10000010011110101010001000001111110011000001101000111111111011110110100012221221221222211111122111212121121212221121112221122111221221211122122111111111111111111111", "positions_angstrom": [[3.063, 5.49, 11.44], [4.351, 6.326, 8.702], [2.448, 8.462, 7.853], [2.838, 4.144, 6.013], [7.627, 9.33, 5.156], [5.653, 1.527, 7.603], [5.249, 0.629, 8.876], [7.677, 0.293, 5.85], [6.146, 0.677, 6.283], [0.121, 0.505, 12.03], [3.849, 4.734, 12.606], [3.917, 6.241, 10.274], [2.184, 6.592, 12.297], [7.079, 5.138, 5.956], [6.687, 8.93, 12.384], [1.261, 4.443, 6.263], [10.23, 3.649, 10.259], [0.442, 7.311, 6.204], [4.738, 9.146, 10.572], [1.574, 8.473, 6.47], [0.241, 3.421, 5.462], [9.214, 2.897, 5.778], [5.149, 2.239, 11.416], [8.537, 1.519, 5.119], [8.112, 7.9, 5.786], [5.745, 7.101, 8.544], [7.882, 7.853, 7.407], [10.353, 6.924, 7.655], [0.214, 6.129, 9.976], [9.336, 8.982, 12.862], [0.018, 7.571, 9.172], [0.26, 9.861, 13.185], [3.889, 1.335, 11.869], [2.066, 4.432, 10.584], [7.291, 6.694, 8.396], [4.309, 4.074, 6.692], [4.199, 8.084, 13.091], [7.906, 8.251, 13.38], [3.362, 9.729, 8.201], [4.557, 2.524, 7.004], [8.149, 4.062, 5.394], [8.451, 0.153, 7.268], [8.473, 1.536, 8.136], [9.529, 8.571, 9.892], [4.094, 10.258, 9.541], [7.405, 5.312, 7.547], [1.463, 8.341, 9.129], [3.285, 7.091, 7.768], [7.002, 2.208, 8.206], [9.685, 7.836, 5.351], [5.056, 9.133, 12.177], [6.537, 2.532, 12.274], [7.911, 6.455, 9.819], [9.979, 4.297, 12.998], [8.982, 9.828, 18.517], [4.174, 1.315, 16.979], [2.598, 7.679, 13.436], [8.996, 1.211, 9.592], [1.588, 8.918, 13.124], [4.376, 4.826, 8.126], [9.972, 4.474, 14.615], [3.08, 2.143, 16.037], [8.313, 0.936, 16.172], [0.75, 4.64, 9.514], [0.984, 4.418, 7.883], [3.189, 0.701, 10.527], [2.782, 2.116, 12.744], [9.368, 2.627, 7.376], [7.53, 1.252, 19.909], [7.318, 6.586, 5.221], [1.026, 5.926, 5.625], [5.529, 4.662, 5.766], [0.58, 9.702, 19.004], [3.799, 6.371, 22.058], [6.286, 1.125, 23.817], [3.799, 9.871, 22.06], [3.471, 4.232, 18.013], [6.328, 6.372, 21.861], [1.081, 6.367, 21.882], [9.443, 6.212, 17.544], [6.285, 4.623, 23.815], [3.486, 1.118, 23.878], [4.802, 1.129, 20.27], [8.726, 8.119, 23.881], [1.04, 4.618, 23.838], [6.286, 8.128, 23.811], [9.055, 2.864, 22.066], [1.866, 4.706, 16.933], [7.564, 9.685, 19.923], [2.638, 6.684, 19.97], [4.678, 7.842, 20.266], [10.198, 8.276, 20.267], [4.443, 4.749, 16.097], [6.328, 9.878, 21.857], [2.337, 6.369, 23.461], [10.253, 3.254, 18.034], [9.521, 6.434, 19.592], [7.906, 4.884, 17.262], [10.173, 1.116, 22.361], [4.184, 9.838, 19.538], [7.578, 9.87, 23.445], [6.431, 6.278, 17.444], [1.082, 9.87, 21.88], [7.255, 3.147, 18.019], [3.802, 6.374, 18.256], [2.337, 2.867, 23.461], [1.023, 6.513, 18.884], [10.17, 4.616, 22.363], [5.267, 4.569, 20.021], [7.578, 6.369, 23.448], [2.337, 9.869, 23.462], [9.055, 9.867, 22.064], [10.232, 4.669, 20.331], [7.836, 5.244, 19.378], [6.33, 2.868, 21.858], [0.916, 3.116, 19.783], [4.756, 2.525, 17.999], [5.997, 9.533, 18.795], [7.578, 2.866, 23.447], [3.486, 8.119, 23.877], [4.917, 4.621, 22.342], [0.892, 6.518, 16.759], [6.172, 6.406, 19.519], [1.083, 2.863, 21.879], [3.801, 2.87, 22.062], [6.09, 2.655, 19.633], [1.124, 2.423, 16.697], [7.65, 8.945, 14.836], [4.916, 8.123, 22.339], [4.918, 1.121, 22.341], [0.107, 1.169, 20.058], [1.042, 8.12, 23.838], [8.724, 4.616, 23.879], [7.986, 6.704, 13.142], [10.171, 8.119, 22.363], [2.552, 4.634, 19.877], [5.258, 0.714, 16.002], [3.496, 0.13, 17.868], [1.042, 1.12, 23.838], [8.728, 1.115, 23.88], [4.603, 0.104, 12.744], [9.056, 6.368, 22.069], [3.484, 4.62, 23.876], [2.362, 8.82, 19.592], [4.008, 3.46, 14.284], [5.955, 2.674, 13.843], [2.258, 2.576, 18.449], [0.658, 2.688, 11.99], [9.476, 9.626, 16.16], [4.605, 6.782, 16.201], [8.575, 4.34, 15.468], [7.702, 7.665, 19.934], [0.456, 3.201, 14.997], [0.412, 0.671, 17.386], [0.605, 8.507, 17.259], [0.083, 5.921, 15.07], [6.86, 0.729, 14.648], [8.682, 10.228, 10.951], [7.263, 3.81, 11.722], [8.635, 5.359, 11.466], [7.459, 1.177, 12.427], [2.674, 7.229, 15.033], [0.161, 10.465, 14.642], [8.844, 1.597, 18.149]]}, "structure_after_r2SCAN": {"cell_angstrom": [10.5, 10.5, 29.0], "elements": "Si Si Si O O Si O Si O O O O O Si O Si O Si O O O Si O O Si O O O O O Si Si Si O Si Si O Si O O O O Si O Si O O O O O Si Si O O O Si Si O O O Si O O Si O O O O O O O O Hf O O O Hf O O O O O O O O O O O Hf Hf O O O O Hf O Hf Hf Hf Hf Hf O O O O Hf O Hf O Hf Hf O O O O Hf O O Hf O Hf Hf Hf O O Hf Hf O Hf Hf O O O O Hf O O O O O O O O O Dy O O Dy Gd Dy O O O O O O Gd Dy O Gd O O O Gd", "tags": "10000010011110101010001000001111110011000001101000111111111011110110100012221221221222211111122111212121121212221121112221122111221221211122122111111111111111111111", "positions_angstrom": [[3.111, 5.375, 11.364], [4.351, 6.326, 8.702], [2.448, 8.462, 7.853], [2.838, 4.144, 6.013], [7.627, 9.33, 5.156], [5.653, 1.527, 7.603], [5.264, 0.614, 8.876], [7.677, 0.293, 5.85], [6.146, 0.677, 6.283], [0.097, 0.346, 11.904], [4.023, 4.66, 12.453], [3.898, 6.26, 10.259], [2.162, 6.363, 12.276], [7.079, 5.138, 5.956], [6.628, 8.812, 12.399], [1.261, 4.443, 6.263], [10.28, 3.553, 10.175], [0.442, 7.311, 6.204], [4.756, 9.074, 10.512], [1.574, 8.473, 6.47], [0.241, 3.421, 5.462], [9.214, 2.897, 5.778], [5.089, 2.112, 11.333], [8.537, 1.519, 5.119], [8.112, 7.9, 5.786], [5.745, 7.101, 8.544], [7.882, 7.853, 7.407], [10.353, 6.924, 7.655], [0.264, 6.057, 9.962], [9.267, 8.933, 12.955], [0.064, 7.508, 9.179], [0.275, 9.745, 13.081], [3.848, 1.214, 11.822], [2.135, 4.326, 10.506], [7.291, 6.694, 8.396], [4.309, 4.074, 6.692], [4.151, 7.941, 13.01], [7.861, 8.041, 13.305], [3.362, 9.729, 8.201], [4.557, 2.524, 7.004], [8.149, 4.062, 5.394], [8.451, 0.153, 7.268], [8.473, 1.536, 8.136], [9.583, 8.494, 9.923], [4.116, 10.218, 9.514], [7.405, 5.312, 7.547], [1.491, 8.304, 9.145], [3.285, 7.091, 7.768], [7.002, 2.208, 8.206], [9.685, 7.836, 5.351], [5.012, 9.008, 12.116], [6.53, 2.392, 12.093], [7.922, 6.519, 9.81], [9.976, 4.106, 12.785], [9.066, 9.695, 18.188], [4.208, 1.15, 16.7], [2.551, 7.525, 13.326], [9.023, 1.181, 9.579], [1.535, 8.726, 12.942], [4.376, 4.826, 8.126], [10.035, 4.311, 14.382], [3.167, 1.971, 15.709], [8.359, 0.704, 15.813], [0.804, 4.575, 9.49], [0.984, 4.418, 7.883], [3.14, 0.582, 10.498], [2.757, 2.031, 12.673], [9.368, 2.627, 7.376], [7.563, 1.13, 19.532], [7.318, 6.586, 5.221], [1.026, 5.926, 5.625], [5.529, 4.662, 5.766], [0.689, 9.576, 18.645], [3.891, 6.264, 21.657], [6.378, 1.018, 23.416], [3.891, 9.763, 21.658], [3.554, 4.116, 17.681], [6.421, 6.264, 21.459], [1.174, 6.26, 21.48], [9.513, 6.124, 17.191], [6.377, 4.515, 23.413], [3.579, 1.01, 23.477], [4.873, 1.01, 19.899], [8.818, 8.012, 23.479], [1.133, 4.51, 23.436], [6.378, 8.02, 23.409], [9.148, 2.757, 21.665], [1.983, 4.578, 16.581], [7.62, 9.582, 19.542], [2.708, 6.561, 19.596], [4.787, 7.724, 19.894], [10.309, 8.141, 19.897], [4.58, 4.65, 15.841], [6.42, 9.771, 21.455], [2.43, 6.261, 23.06], [10.379, 3.121, 17.642], [9.622, 6.327, 19.218], [7.97, 4.82, 16.945], [10.265, 1.009, 21.959], [4.252, 9.711, 19.211], [7.671, 9.762, 23.044], [6.504, 6.203, 17.137], [1.175, 9.762, 21.479], [7.317, 3.084, 17.692], [3.839, 6.281, 17.89], [2.43, 2.76, 23.059], [1.11, 6.35, 18.521], [10.262, 4.509, 21.962], [5.353, 4.468, 19.643], [7.671, 6.262, 23.046], [2.43, 9.761, 23.06], [9.147, 9.76, 21.663], [10.315, 4.551, 19.948], [7.935, 5.155, 19.034], [6.422, 2.76, 21.457], [0.993, 3.004, 19.388], [4.828, 2.386, 17.653], [6.046, 9.426, 18.433], [7.67, 2.758, 23.046], [3.578, 8.011, 23.476], [5.009, 4.514, 21.94], [1.038, 6.38, 16.421], [6.288, 6.312, 19.193], [1.175, 2.755, 21.477], [3.893, 2.762, 21.661], [6.159, 2.547, 19.255], [1.222, 2.19, 16.349], [7.522, 8.56, 14.807], [5.008, 8.015, 21.938], [5.01, 1.013, 21.939], [0.17, 1.08, 19.727], [1.134, 8.012, 23.437], [8.817, 4.508, 23.477], [8.006, 6.527, 12.96], [10.264, 8.011, 21.962], [2.634, 4.513, 19.522], [5.282, 0.44, 15.796], [3.464, 0.022, 17.614], [1.134, 1.013, 23.436], [8.82, 1.008, 23.478], [4.554, -0.025, 12.702], [9.148, 6.261, 21.667], [3.577, 4.513, 23.474], [2.455, 8.664, 19.276], [4.121, 3.363, 14.088], [6.035, 2.516, 13.689], [2.346, 2.462, 18.079], [0.658, 2.512, 11.874], [9.479, 9.353, 15.876], [4.71, 6.693, 15.908], [8.637, 4.178, 15.209], [7.797, 7.577, 19.582], [0.525, 3.032, 14.708], [0.494, 0.511, 17.107], [0.705, 8.362, 16.988], [0.164, 5.759, 14.779], [6.82, 0.43, 14.362], [8.679, 10.139, 10.856], [7.225, 3.649, 11.477], [8.65, 5.175, 11.275], [7.417, 1.019, 12.185], [2.617, 7.113, 14.932], [0.339, 10.38, 14.526], [8.904, 1.481, 17.76]]}, "notes_on_the_results": {"known_limit": "Where our DFT code holds a lanthanide's 4f shell in the core, it uses pslibrary's PAW files with an added f projector. That projector was set by agreement with VASP, so a repeat in VASP isn't wholly independent. "}, "run_times": ["melt and quench of 2 cells with the learned potential PET-MAD, 64 runs (164 atoms): 2,118 to 5,476 s each on 4 vCPUs (AMD EPYC, Intel Xeon).", "r²SCAN relaxation in VASP, 128 runs (164 atoms): 1,031 to 5,583 s each on 16 vCPUs (AMD EPYC, Intel Xeon).", "HSE06 single point in VASP, 4 runs (164 atoms): 1,487 to 2,239 s each on 16 vCPUs (AMD EPYC)."]}